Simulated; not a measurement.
{"material": "amorphous SiO₂/largely crystalline HfO₂ with an oxide layer of 75% Zr and 25% Nd", "family": "dipole layers between amorphous silica and largely crystalline hafnia", "design": {"dopant": "Zr", "codopant": "Nd", "share": 25}, "added_cations_1e14_per_cm2": {"Nd": 1.81, "Zr": 5.44}, "method": "Learned potentials made this structure. NEP89 quenched the two films, and PET-MAD relaxed them, and then, with every mass set to 25 u, melted the middle of the stack at 5000 K, held it at 3200 K for 4.5 ps, cooled it to 1400 K in 9 ps and then to 100 K, and relaxed it. r²SCAN in our DFT code at 500 eV (PAW, Γ point, dipole correction) then relaxed it for up to 12 steps, towards 0.12 eV/Å. Atoms tagged 0 stayed where the potentials put them, and those tagged 2 moved as one body. The undoped stacks' and crystalline oxides' values were calculated beforehand in our DFT code, with the same PAW files. A threshold shift is the vacuum step of a blank, which is the same stack with a layer of HfO₂, less this stack's. The learned potential is poor for open 4f shells, so it melted La in place of Nd, and only the DFT relaxation tells the two apart. There Nd is trivalent, with its 4f electrons held in the core, so their levels are left out of the gap.", "check_against_measurements": "This method missed its check: for six elements, differences between mean shifts were 0.32 V off, where 0.25 was allowed and predicting no change gives 0.44. That supports a large change's direction, and not its size. The other quantities are unchecked. No measured shift was compared for Nd. No measured shift was compared for Zr.", "limits": "There is no silicon channel, gate metal or fixed charge, and the layer was put at the interface by hand. The potentials have no explicit long-range electrostatics. PET-MAD's energies favour large dipoles more than r²SCAN's do, so it probably exaggerates differences between layers. The slab's free faces can set its gap. The melt's height is fixed by an assumed volume for each oxide, which the added thickness mostly repeats.", "note": "This is one small glass. Its step scatters from glass to glass by 0.6 to 1.2 V, depending on the layer, so only the mean of many is a prediction. A state's shares are as our DFT code divides it among the atoms, and another division would give other shares.", "caution": "Some of these results are doubtful; see the notes after them.", "zero_of_the_shifts": "The blank only adds HfO₂ to HfO₂, which should shift nothing, yet its vacuum step lies 0.26 ± 0.05 V from that of the stack with no layer, for an unknown cause. So the zero of these shifts is unsure by about that much, and those from the blank were mostly more negative than the measured ones. This layer's mean shift is negative from the blank and positive from the stack with no layer, so the calculation doesn't show which way it moves a threshold.", "threshold_shift_of_all_cells_V": {"mean": -0.208, "standard_error": 0.073, "cells": 128, "mean_from_the_stack_with_no_layer": 0.056}, "r2SCAN": {"vacuum_step_hafnia_less_silica_eV": -2.1, "slab_gap_eV": 3.857, "highest_filled_state_shares": {"O": 0.95, "Si": 0.02, "Hf": 0.01, "Nd": 0.01, "Zr": 0.01}, "lowest_empty_state_shares": {"O": 0.39, "Si": 0.0, "Hf": 0.6, "Nd": 0.0, "Zr": 0.01}, "threshold_shift_V": 0.492, "largest_force_left_eV_per_angstrom": 0.093, "dopants": {"Nd": {"effective_coordination_number": 5.64, "oxygen_bond_angstrom": 2.384, "share_of_its_oxygens_on_Si": 0.42, "share_of_its_oxygens_on_Hf": 0.42}, "Zr": {"effective_coordination_number": 5.5, "oxygen_bond_angstrom": 2.087, "share_of_its_oxygens_on_Si": 0.26, "share_of_its_oxygens_on_Hf": 0.63}}, "Si_O_Si_bridges": 43, "oxygens_on_one_Si": 10, "O_O_bonds": 0}, "structure_from_the_learned_potentials": {"cell_angstrom": [10.5, 10.5, 29.0], "elements": "O O O Si O Si O Si O O O Si Si O Si O Si O O Si O O O Si Si O O O Si Si O Si O Si O Si O Si O Si O O Si O Si O O O O Si O O O O O O O O O O Si O Si O Si O O O O O Si O Hf Hf O Hf O O O O O O Hf O Hf Hf O Hf O Hf O O O O O Hf Hf Hf O O Hf O Hf O O O O Hf Hf O O O Hf O O O Hf O O Hf O O O Hf O O O O O O Hf O Hf O O O Hf O O Hf O O Hf O O O O O O Nd Zr Zr O Zr O O O O O O Zr Zr O O Nd Zr O", "tags": "11101001101000111110100100000011100101010110010010110101001111001000111022211212212212111122111211121212112121212212112221222121211121221212122111111111111111111111111", "positions_angstrom": [[2.562, 5.679, 9.761], [7.156, 0.504, 16.799], [4.819, 0.24, 9.827], [3.048, 6.274, 8.351], [5.806, 6.614, 10.165], [3.704, 4.766, 5.886], [3.866, 1.414, 7.396], [3.665, 0.384, 14.033], [10.134, 9.782, 9.895], [5.513, 8.206, 5.271], [8.044, 7.116, 11.297], [8.765, 9.824, 6.204], [5.03, 0.634, 8.213], [2.208, 0.648, 5.447], [10.167, 2.02, 12.342], [6.62, 0.795, 11.855], [5.67, 7.507, 8.799], [0.705, 8.434, 12.166], [8.906, 1.815, 9.544], [8.962, 6.721, 6.395], [3.745, 3.902, 11.496], [8.94, 5.704, 7.675], [10.147, 10.12, 5.36], [2.876, 5.25, 11.276], [7.987, 1.631, 8.191], [7.657, 6.452, 5.425], [0.04, 3.918, 8.832], [5.44, 9.821, 7.322], [5.764, 9.775, 5.715], [8.961, 4.293, 8.471], [5.803, 8.879, 11.736], [5.329, 10.438, 11.393], [0.895, 1.442, 8.691], [3.611, 1.467, 5.796], [2.461, 5.691, 5.283], [6.684, 7.853, 10.837], [8.666, 0.412, 7.394], [7.241, 1.767, 13.025], [1.766, 6.825, 7.53], [0.914, 10.344, 8.99], [6.324, 6.992, 7.469], [8.159, 4.674, 9.866], [0.18, 4.674, 13.0], [6.371, 1.542, 8.263], [6.106, 6.777, 5.863], [4.595, 0.085, 15.394], [8.414, 3.063, 7.541], [5.112, 5.533, 5.46], [1.901, 10.085, 10.308], [1.471, 6.856, 5.921], [6.683, 8.671, 9.388], [7.859, 1.163, 14.419], [4.819, 0.511, 5.12], [0.415, 2.593, 11.026], [8.879, 8.308, 6.8], [0.228, 3.096, 13.455], [3.632, 4.993, 7.506], [3.628, 3.132, 5.474], [1.95, 3.974, 16.433], [9.352, 5.031, 12.177], [0.561, 9.75, 11.305], [8.529, 3.98, 15.786], [1.202, 9.896, 5.866], [1.726, 8.403, 5.386], [8.046, 5.437, 11.326], [1.096, 9.805, 7.47], [4.09, 7.516, 8.55], [7.354, 10.024, 5.387], [6.719, 5.09, 12.166], [1.448, 5.168, 12.104], [10.448, 2.438, 9.511], [10.402, 6.494, 5.653], [4.188, 9.292, 23.446], [9.444, 9.287, 23.459], [5.334, 0.539, 23.881], [3.176, 9.253, 19.786], [4.297, 3.965, 19.707], [0.408, 2.287, 22.062], [1.891, 2.369, 18.367], [5.66, 5.791, 22.062], [5.33, 4.042, 23.876], [4.488, 1.807, 18.014], [4.184, 5.788, 23.446], [8.19, 2.287, 21.876], [5.77, 4.098, 18.34], [1.525, 0.539, 22.344], [7.054, 4.051, 20.219], [3.359, 5.442, 16.341], [7.934, 7.114, 15.508], [8.451, 5.74, 19.757], [0.411, 9.289, 22.063], [8.185, 5.791, 21.875], [4.526, 6.002, 18.041], [9.572, 7.486, 19.8], [7.071, 7.47, 20.279], [1.52, 7.538, 22.34], [5.873, 7.508, 18.665], [3.302, 2.046, 19.792], [7.1, 0.547, 20.055], [2.894, 0.544, 23.819], [8.369, 2.056, 16.22], [0.087, 7.533, 23.874], [5.948, 0.407, 18.348], [5.33, 7.539, 23.877], [2.132, 0.55, 16.718], [9.65, 4.08, 19.983], [8.148, 0.539, 23.837], [0.693, 4.083, 18.497], [4.185, 2.288, 23.448], [9.605, 0.678, 19.794], [2.933, 5.786, 21.857], [2.624, 9.624, 14.295], [1.522, 4.037, 22.341], [2.939, 9.3, 21.859], [9.82, 2.529, 18.009], [5.665, 9.292, 22.067], [8.475, 2.401, 19.735], [4.394, 7.559, 20.043], [2.891, 4.04, 23.815], [9.442, 2.285, 23.458], [0.405, 5.786, 22.058], [2.054, 8.949, 18.103], [8.145, 7.54, 23.832], [6.776, 4.04, 22.358], [0.087, 4.036, 23.876], [9.811, 5.615, 17.949], [2.938, 2.287, 21.858], [1.92, 5.848, 18.161], [2.891, 7.541, 23.809], [7.024, 5.782, 18.27], [8.588, 9.349, 19.762], [1.787, 4.203, 20.206], [9.44, 5.785, 23.457], [9.907, 0.741, 16.288], [8.144, 4.038, 23.832], [8.194, 9.297, 21.876], [3.176, 5.837, 19.786], [0.092, 0.536, 23.879], [1.861, 0.455, 20.115], [6.78, 0.54, 22.361], [4.675, 3.856, 16.645], [5.664, 2.289, 22.068], [6.775, 7.54, 22.359], [1.826, 7.501, 20.215], [8.58, 2.306, 12.275], [3.136, 1.883, 14.39], [3.045, 7.401, 15.865], [3.695, 6.37, 12.112], [0.239, 5.647, 14.307], [2.12, 7.349, 13.516], [3.21, 9.341, 16.332], [9.308, 5.835, 15.828], [7.257, 8.985, 18.252], [0.51, 7.532, 18.264], [4.177, 0.254, 12.503], [4.426, 0.366, 20.022], [6.05, 2.79, 13.424], [0.072, 0.442, 12.377], [9.928, 9.365, 18.157], [4.684, 9.214, 17.975], [3.155, 2.312, 16.353], [0.46, 0.702, 18.045], [10.5, 7.578, 16.329], [3.956, 5.194, 14.487], [8.616, 9.24, 15.942], [5.027, 4.438, 12.929], [7.172, 2.593, 18.112]]}, "structure_after_r2SCAN": {"cell_angstrom": [10.5, 10.5, 29.0], "elements": "O O O Si O Si O Si O O O Si Si O Si O Si O O Si O O O Si Si O O O Si Si O Si O Si O Si O Si O Si O O Si O Si O O O O Si O O O O O O O O O O Si O Si O Si O O O O O Si O Hf Hf O Hf O O O O O O Hf O Hf Hf O Hf O Hf O O O O O Hf Hf Hf O O Hf O Hf O O O O Hf Hf O O O Hf O O O Hf O O Hf O O O Hf O O O O O O Hf O Hf O O O Hf O O Hf O O Hf O O O O O O Nd Zr Zr O Zr O O O O O O Zr Zr O O Nd Zr O", "tags": "11101001101000111110100100000011100101010110010010110101001111001000111022211212212212111122111211121212112121212212112221222121211121221212122111111111111111111111111", "positions_angstrom": [[2.56, 5.677, 9.754], [7.337, 0.065, 16.63], [4.839, 0.176, 9.803], [3.048, 6.274, 8.351], [5.843, 6.559, 10.149], [3.704, 4.766, 5.886], [3.866, 1.414, 7.396], [3.702, 0.166, 13.935], [10.187, 9.743, 9.901], [5.513, 8.206, 5.271], [8.123, 7.074, 11.271], [8.765, 9.824, 6.204], [5.03, 0.634, 8.213], [2.208, 0.648, 5.447], [10.278, 1.899, 12.288], [6.724, 0.676, 11.722], [5.671, 7.485, 8.8], [0.863, 8.316, 12.085], [8.922, 1.808, 9.537], [8.962, 6.721, 6.395], [3.901, 3.85, 11.318], [8.94, 5.704, 7.675], [10.147, 10.12, 5.36], [2.979, 5.175, 11.211], [7.987, 1.631, 8.191], [7.657, 6.452, 5.425], [0.04, 3.918, 8.832], [5.44, 9.821, 7.322], [5.764, 9.775, 5.715], [8.961, 4.293, 8.471], [5.879, 8.791, 11.744], [5.405, 10.334, 11.325], [0.9, 1.428, 8.663], [3.611, 1.467, 5.796], [2.461, 5.691, 5.283], [6.744, 7.781, 10.814], [8.666, 0.412, 7.394], [7.337, 1.611, 12.912], [1.766, 6.825, 7.53], [0.938, 10.335, 8.977], [6.324, 6.992, 7.469], [8.167, 4.648, 9.864], [0.289, 4.52, 12.927], [6.371, 1.542, 8.263], [6.106, 6.777, 5.863], [4.629, 0.015, 15.332], [8.414, 3.063, 7.541], [5.112, 5.533, 5.46], [1.973, 10.045, 10.242], [1.471, 6.856, 5.921], [6.706, 8.63, 9.391], [7.912, 0.95, 14.289], [4.819, 0.511, 5.12], [0.484, 2.538, 10.984], [8.879, 8.308, 6.8], [0.314, 2.962, 13.417], [3.632, 4.993, 7.506], [3.628, 3.132, 5.474], [2.124, 3.596, 16.331], [9.492, 4.959, 12.093], [0.678, 9.651, 11.26], [8.674, 3.606, 15.708], [1.202, 9.896, 5.866], [1.726, 8.403, 5.386], [8.153, 5.404, 11.312], [1.096, 9.805, 7.47], [4.09, 7.516, 8.55], [7.354, 10.024, 5.387], [6.867, 5.058, 12.208], [1.59, 5.006, 12.092], [10.462, 2.426, 9.48], [10.402, 6.494, 5.653], [4.464, 8.854, 23.3], [9.72, 8.849, 23.312], [5.61, 0.1, 23.734], [3.411, 8.825, 19.639], [4.534, 3.562, 19.557], [0.684, 1.848, 21.916], [2.128, 1.954, 18.228], [5.936, 5.352, 21.915], [5.606, 3.603, 23.729], [4.758, 1.454, 17.917], [4.46, 5.35, 23.3], [8.466, 1.849, 21.729], [5.962, 3.651, 18.152], [1.801, 0.1, 22.198], [7.3, 3.61, 20.075], [3.513, 5.076, 16.207], [7.972, 6.737, 15.543], [8.681, 5.307, 19.606], [0.687, 8.85, 21.917], [8.462, 5.352, 21.729], [4.734, 5.596, 17.877], [9.803, 7.068, 19.661], [7.305, 7.026, 20.124], [1.796, 7.099, 22.194], [6.116, 7.068, 18.501], [3.537, 1.624, 19.646], [7.34, 0.113, 19.916], [3.17, 0.105, 23.673], [8.539, 1.657, 16.072], [0.363, 7.095, 23.727], [6.175, 0.006, 18.212], [5.606, 7.101, 23.731], [2.3, 0.126, 16.624], [9.893, 3.657, 19.853], [8.424, 0.101, 23.691], [0.932, 3.669, 18.34], [4.461, 1.85, 23.302], [9.84, 0.283, 19.674], [3.209, 5.347, 21.711], [2.834, 9.285, 14.196], [1.798, 3.598, 22.195], [3.215, 8.861, 21.712], [10.048, 2.131, 17.864], [5.941, 8.853, 21.921], [8.715, 1.995, 19.586], [4.642, 7.142, 19.878], [3.167, 3.602, 23.668], [9.718, 1.846, 23.312], [0.681, 5.348, 21.912], [2.295, 8.505, 17.964], [8.421, 7.101, 23.686], [7.052, 3.601, 22.211], [0.363, 3.597, 23.73], [10.024, 5.204, 17.838], [3.214, 1.848, 21.711], [2.129, 5.452, 18.043], [3.167, 7.102, 23.663], [7.238, 5.332, 18.128], [8.834, 8.946, 19.637], [2.034, 3.772, 20.055], [9.716, 5.347, 23.311], [10.066, 0.324, 16.141], [8.42, 3.6, 23.685], [8.47, 8.858, 21.73], [3.414, 5.421, 19.636], [0.368, 0.098, 23.732], [2.113, 0.023, 19.978], [7.056, 0.102, 22.215], [4.84, 3.466, 16.472], [5.94, 1.851, 21.922], [7.051, 7.102, 22.212], [2.071, 7.084, 20.086], [8.69, 2.182, 12.229], [3.028, 1.599, 14.283], [3.125, 7.046, 15.736], [3.76, 6.288, 12.086], [0.335, 5.473, 14.249], [2.147, 7.105, 13.459], [3.421, 8.971, 16.216], [9.387, 5.475, 15.766], [7.505, 8.563, 18.126], [0.728, 7.115, 18.138], [4.262, 0.158, 12.434], [4.666, -0.072, 19.861], [6.142, 2.636, 13.297], [0.227, 0.343, 12.339], [10.16, 8.975, 18.055], [4.939, 8.802, 17.77], [3.358, 1.904, 16.231], [0.648, 0.316, 17.884], [10.592, 7.216, 16.252], [4.061, 4.893, 14.359], [8.77, 8.812, 15.996], [5.16, 4.292, 12.796], [7.392, 2.156, 17.961]]}, "notes_on_the_results": {"known_limit": "Where our DFT code holds a lanthanide's 4f shell in the core, it uses pslibrary's PAW files with an added f projector. That projector was set by agreement with VASP, so a repeat in VASP isn't wholly independent. "}, "run_times": ["melt and quench of 2 cells with the learned potential PET-MAD, 64 runs (167 atoms): 2,151 to 5,577 s each on 4 vCPUs (AMD EPYC, Intel Xeon).", "r²SCAN relaxation in our DFT code, 128 runs (167 atoms): 138 to 775 s each on 16 vCPUs (AMD EPYC, Intel Xeon).", "HSE06 single point in our DFT code, 4 runs (167 atoms): 468 to 963 s each on 16 vCPUs (AMD EPYC, Intel Xeon)."]}